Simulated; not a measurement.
{"formula": "La6Si7Br3", "space_group": "Pmmn", "property": "surface energy and work function", "of": {"face": "(0 1 1)", "termination": "Br, with Si at 0.13 Å beneath it as cut"}, "method": {"name": "r²SCAN on a slab", "program": "dft", "known_error": "In our r²SCAN tests, work functions were 0.2 eV too low on average and up to 0.7 (37 faces of 16 crystals), and five elements' mean surface energies within 21% of measurement; compounds' are untested."}, "notes": ["The surface stress is rough: in our test on one face of a metal, it went from 0.8 to 1.9 N/m with the mesh and the thickness.", "The cut breaks 9.3 La–Br (3.18 to 3.21 Å), 7.0 La–Si (3.13 to 3.20 Å) and 2.3 La–La (4.00 Å) bonds per nm², for the two new faces together.", "The slab is bare and stoichiometric. A learned potential (PET-OMat) chose its cut and starting positions, from which r²SCAN relaxed it. A reconstruction may have been missed, and no other thickness was tried."], "values": {"surface_energy_J_per_m2": 0.67, "work_function_eV": 3.13, "tensile_surface_stress_averaged_over_directions_N_per_m": 0.3, "outer_atoms_move_out_from_slab_middle_A": {"Br": -0.07}}, "structure": {"origin_choice": 2, "cell": {"a": 4.154, "b": 16.99, "c": 11.913}, "sites": [["La", "2a", 0.25, 0.25, 0.1568], ["La", "2b", 0.25, 0.75, 0.1416], ["La", "4e", 0.25, 0.5056, 0.1434], ["La", "4e", 0.25, 0.631, 0.4341], ["Si", "2a", 0.25, 0.25, 0.6544], ["Si", "4e", 0.25, 0.1263, 0.7556], ["Si", "4e", 0.25, 0.1255, 0.9582], ["Si", "4e", 0.25, 0.6269, 0.9356], ["Br", "2b", 0.25, 0.75, 0.6382], ["Br", "4e", 0.25, 0.0578, 0.3928]], "relaxed_in": "r²SCAN", "starting_structure": "a calculated one from the Materials Project", "slab": {"atoms": 64, "thickness_A": 19.5, "surface_cell": {"a": 4.15, "b": 20.75, "gamma": 90.0}}}, "ground_state": {"method": "r²SCAN", "program": "dft", "energy_above_hull_meV_per_atom": 0, "magnetic_order": "none"}, "notes_on_the_results": {"notes": ["Another cut of this face gives 0.67 J/m²."]}, "run_times": {"this_property": ["The learned potential PET-OMat, first guess at the structure, which DFT may not use (32 atoms): 6 s on 4 vCPUs (Intel Xeon).", "The learned potential PET-OMat, screening and relaxations of candidate slabs, 4 runs: from 38 s (at most 112 atoms, 1 face) to 6.0 min (at most 112 atoms, 12 faces) on 16 vCPUs, summing to 10 min.", "r²SCAN relaxation in a fixed cell, 4 runs (cell with vacuum): from 51 s (32 atoms, 27 k-points, 6 steps) to 2.2 min (64 atoms, 18 k-points, 5 steps) on 16 vCPUs (AMD EPYC), summing to 5.8 min.", "r²SCAN single point, 7 runs: from 30 s (32 atoms, 70 k-points, cell with vacuum) to 1.8 min (64 atoms, 42 k-points, cell with vacuum) on 16 vCPUs (AMD EPYC), summing to 7.9 min.", "Together these used 6.4 vCPU-hours.", "These runs were for 4 cuts of its faces together."]}}